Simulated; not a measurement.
{"formula": "TiRu", "space_group": "Pm-3m", "property": "relaxed structure and ground state", "method": {"name": "vdW-DF3-opt2", "program": "VASP 6.6.1", "in_general": "The crystal is relaxed with density functional theory in VASP, a plane-wave PAW code, using vdW-DF3-opt2, a nonlocal van der Waals functional, with spin. DFT starts from a learned potential's guess (PET-MAD or PET-OMat) where that lies near the starting structure, and from the starting structure too where the guess goes far. A few collinear magnetic orders are tried wherever a moment survives, and the relaxation keeps the starting symmetry unless such an order lowers it. All this is at 0 K, for perfectly ordered crystals, without zero-point energy, spin–orbit coupling or a Hubbard U. VASP gives the energies, forces and stresses, and our own optimiser moves the atoms and the cell, with the stress corrected for the finite cutoff."}, "structure": {"cell": {"a": 3.059}, "sites": [["Ti", "1a", 0, 0, 0], ["Ru", "1b", 0.5, 0.5, 0.5]], "relaxed_in": "vdW-DF3-opt2", "starting_structure": "a measured one from the Crystallography Open Database", "before_relaxation": {"space_group": "Pm-3m", "cell": {"a": 3.07}, "sites": [["Ti", "1a", 0, 0, 0], ["Ru", "1b", 0.5, 0.5, 0.5]]}}, "values": {"volume_Å3_per_atom": 14.32, "density_g_per_cm3": 8.64, "formation_energy_eV_per_atom": -0.759, "band_gap_eV": 0.0, "magnetic_order": "none"}, "measured": ["Measured at an unlisted temperature: a = 3.070 Å (Russian Metallurgy, page 155, 1973; COD 1537946). The relaxed volume is 1.1% smaller."], "notes_on_the_results": {"notes": ["Relaxed TiRu: space group Pm-3m, 2 atoms in the primitive cell, 14.32 Å³ per atom, 8.64 g/cm³", "Neighbours: Ti has 8 Ru at 2.65 Å and 6 Ti at 3.06 Å. Ru has 8 Ti at 2.65 Å and 6 Ru at 3.06 Å.", "Formation energy: −0.759 eV per atom, from ω-Ti (space group P6/mmm; vdW-DF3-opt2 puts this form 12 meV per atom lower than hcp Ti) and hcp Ru (space group P6_3/mmc).", "Magnetism: no moments. No lower state came from starting with parallel spins.", "Band gap (vdW-DF3-opt2): none, so it is a metal. Its electrons could fill whole bands, but these overlap the next by at least 1.61 eV. The density of states at the Fermi level, averaged over about 0.1 eV, is 0.26 per eV per atom."]}, "run_times": {"this_calculation": ["VASP, vdW-DF3-opt2 single point, 3 runs (2 atoms, light settings): from 12 s (1,372 k-points) to 21 s (1,372 k-points, spin-polarised) on 16 vCPUs (AMD EPYC), summing to 50 s.", "The learned potential PET-OMat, finite-difference Hessian to precondition DFT's relaxation, 2 runs (2 atoms): 13 to 17 s each on 4 vCPUs (AMD EPYC).", "VASP, vdW-DF3-opt2 relaxation, 2 runs (2 atoms, 3 steps): 43 s (1,458 k-points) and 53 s (3,456 k-points) on 16 vCPUs (AMD EPYC).", "VASP, vdW-DF3-opt2 single point with band energies (2 atoms, 1,458 k-points, bands at 140 k-points): 19 s on 16 vCPUs (AMD EPYC).", "Together these used 46 vCPU-minutes."]}}